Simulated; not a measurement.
{"material": "amorphous SiO₂/largely crystalline HfO₂ with an oxide layer of 75% Li and 25% Ga", "family": "dipole layers between amorphous silica and largely crystalline hafnia", "design": {"dopant": "Li", "codopant": "Ga", "share": 25}, "added_cations_1e14_per_cm2": {"Ga": 1.81, "Li": 5.44}, "method": "Learned potentials made this structure. NEP89 quenched the two films, and PET-MAD relaxed them, and then, with every mass set to 25 u, melted the middle of the stack at 5000 K, held it at 3200 K for 4.5 ps, cooled it to 1400 K in 9 ps and then to 100 K, and relaxed it. r²SCAN at 500 eV (PAW, Γ point, dipole correction) then relaxed it for up to 12 steps, towards 0.12 eV/Å. Atoms tagged 0 stayed where the potentials put them, and those tagged 2 moved as one body. The undoped stacks' and crystalline oxides' values were calculated beforehand in the DFT code, with the same PAW files. A threshold shift is the vacuum step of a blank, which is the same stack with a layer of HfO₂, less this stack's.", "check_against_measurements": "This method missed its check: for six elements, differences between mean shifts were 0.32 V off, where 0.25 was allowed and predicting no change gives 0.44. That supports a large change's direction, and not its size. The other quantities are unchecked. No measured shift was compared for Ga. No measured shift was compared for Li.", "limits": "There is no silicon channel, gate metal or fixed charge, and the layer was put at the interface by hand. The potentials have no explicit long-range electrostatics. PET-MAD's energies favour large dipoles more than r²SCAN's do, so it probably exaggerates differences between layers. The slab's free faces can set its gap. The melt's height is fixed by an assumed volume for each oxide, which the added thickness mostly repeats.", "note": "This is one small glass. Its step scatters from glass to glass by 0.6 to 1.2 V, depending on the layer, so only the mean of many is a prediction. A state's shares are as the DFT code divides it among the atoms, and another division would give other shares.", "zero_of_the_shifts": "The blank only adds HfO₂ to HfO₂, which should shift nothing, yet its vacuum step lies 0.26 ± 0.05 V from that of the stack with no layer, for an unknown cause. So the zero of these shifts is unsure by about that much, and those from the blank were mostly more negative than the measured ones.", "threshold_shift_of_all_cells_V": {"mean": -0.715, "standard_error": 0.075, "cells": 126, "mean_from_the_stack_with_no_layer": -0.449}, "r2SCAN": {"vacuum_step_hafnia_less_silica_eV": -0.885, "slab_gap_eV": 4.36, "highest_filled_state_shares": {"O": 0.95, "Si": 0.01, "Hf": 0.02, "Li": 0.01, "Ga": 0.0}, "lowest_empty_state_shares": {"O": 0.39, "Si": 0.0, "Hf": 0.6, "Li": 0.01, "Ga": 0.0}, "threshold_shift_V": 0.111, "largest_force_left_eV_per_angstrom": 0.097, "dopants": {"Ga": {"effective_coordination_number": 3.92, "oxygen_bond_angstrom": 1.845, "share_of_its_oxygens_on_Si": 0.29, "share_of_its_oxygens_on_Hf": 0.57}, "Li": {"effective_coordination_number": 3.24, "oxygen_bond_angstrom": 1.94, "share_of_its_oxygens_on_Si": 0.45, "share_of_its_oxygens_on_Hf": 0.65}}, "Si_O_Si_bridges": 42, "oxygens_on_one_Si": 12, "O_O_bonds": 0}, "structure_from_the_learned_potentials": {"cell_angstrom": [10.5, 10.5, 28.0], "elements": "O O O O O O Si O O O O Si O Si O O O O O O Si Si O O O Si O O Si Si O O Si O O O Si Si O O O Si O Si O Si O O O O O Si Si Si O O Si Si O Si O Si O Si O O O Si O O O Si O O O Hf O O O Hf Hf Hf O O O Hf Hf O O O O O O O O O O O Hf O O Hf O Hf O Hf O O Hf Hf O O Hf O O Hf Hf Hf O O O O O Hf Hf Hf O O O O O O Hf O O O Hf Hf O O Hf Hf O O Li O Ga O O Ga O O Li Li O Li Li Li", "tags": "10001101011011010100010001101011110100110100101110011000110110110010001012112222121121221212222111111221211221212112211222212111121221121112221211111111111111", "positions_angstrom": [[1.659, 0.735, 16.671], [0.661, 9.747, 8.409], [6.392, 0.08, 6.144], [7.056, 6.276, 8.034], [9.051, 0.52, 11.899], [6.731, 4.391, 10.023], [3.548, 4.322, 8.656], [0.486, 6.784, 14.206], [1.014, 5.761, 5.786], [9.303, 4.004, 14.501], [5.32, 7.871, 12.965], [2.032, 4.522, 6.085], [3.632, 7.852, 10.812], [6.946, 8.96, 10.072], [0.21, 8.219, 6.291], [8.65, 1.926, 9.636], [8.786, 9.761, 7.134], [3.444, 5.453, 9.808], [6.623, 9.384, 8.558], [3.448, 2.837, 9.303], [7.683, 5.137, 8.964], [5.098, 8.209, 11.455], [4.848, 4.446, 7.686], [6.923, 8.059, 6.208], [3.56, 4.6, 5.433], [0.06, 5.707, 9.646], [4.962, 3.818, 11.784], [0.083, 6.417, 8.197], [1.406, 0.051, 9.641], [8.781, 2.547, 8.158], [8.532, 9.081, 10.362], [2.69, 6.002, 12.41], [0.248, 0.66, 15.798], [1.045, 1.591, 10.043], [0.452, 0.403, 6.03], [2.168, 3.106, 11.988], [10.4, 6.648, 6.587], [6.131, 1.59, 6.711], [0.703, 4.231, 9.915], [8.232, 6.513, 14.039], [1.228, 3.154, 5.636], [0.18, 3.357, 15.118], [7.602, 1.926, 7.27], [0.953, 1.858, 6.597], [1.104, 6.675, 10.534], [5.069, 4.354, 6.08], [8.944, 5.723, 9.961], [6.346, 7.495, 10.555], [7.242, 2.373, 11.722], [2.431, 1.623, 7.206], [10.278, 2.245, 7.651], [0.964, 2.97, 10.965], [8.764, 1.96, 11.254], [3.51, 1.493, 8.398], [5.62, 2.829, 5.759], [5.017, 1.381, 7.865], [9.657, 9.586, 11.464], [6.511, 3.861, 11.562], [8.871, 6.285, 6.101], [2.748, 6.455, 10.881], [9.979, 2.918, 11.701], [7.275, 6.494, 6.442], [7.32, 4.745, 12.659], [8.008, 4.913, 14.151], [2.263, 4.556, 7.697], [8.531, 4.134, 8.026], [5.793, 9.735, 11.043], [10.399, 9.663, 6.963], [6.222, 5.468, 5.687], [3.064, 0.186, 9.208], [0.707, 9.709, 10.889], [7.186, 9.444, 7.023], [3.031, 4.011, 18.212], [3.998, 10.116, 22.555], [3.524, 8.394, 17.769], [9.525, 7.649, 18.355], [9.235, 2.469, 20.553], [7.495, 7.676, 22.509], [7.5, 10.119, 22.558], [5.746, 3.717, 22.137], [5.675, 1.972, 18.068], [7.497, 1.058, 21.032], [2.868, 7.906, 14.86], [9.036, 6.646, 16.655], [3.996, 2.423, 22.504], [2.293, 6.027, 14.395], [4.001, 6.303, 21.031], [9.248, 10.439, 20.744], [1.408, 4.202, 14.615], [3.995, 4.866, 22.563], [9.371, 1.019, 16.65], [2.241, 2.463, 20.552], [0.501, 4.863, 22.567], [9.243, 7.717, 20.552], [5.75, 10.44, 20.74], [8.646, 4.153, 18.065], [6.987, 4.599, 15.356], [3.95, 4.557, 14.536], [2.346, 2.184, 18.137], [7.434, 6.738, 18.807], [0.557, 1.567, 18.951], [5.75, 8.968, 22.13], [5.743, 2.466, 20.549], [4.202, 4.604, 16.538], [7.496, 4.868, 22.567], [9.343, 2.338, 18.29], [0.944, 8.192, 17.534], [0.491, 2.421, 22.508], [9.245, 3.718, 22.142], [5.455, 7.743, 18.349], [5.749, 5.187, 20.747], [3.966, 1.227, 18.878], [7.498, 6.306, 21.037], [4.108, 6.249, 19.02], [7.954, 9.19, 15.244], [2.251, 8.965, 22.13], [0.501, 6.3, 21.035], [7.637, 10.24, 16.819], [0.275, 1.788, 14.637], [2.257, 7.712, 20.545], [7.49, 2.425, 22.51], [4.005, 7.674, 22.503], [9.249, 5.191, 20.755], [2.26, 6.82, 18.299], [3.997, 1.054, 21.03], [9.461, 7.973, 14.67], [0.438, 6.139, 18.935], [6.096, 9.48, 17.802], [8.873, 9.398, 18.115], [0.506, 7.671, 22.502], [7.536, 1.39, 18.716], [2.249, 5.185, 20.745], [9.248, 8.97, 22.135], [5.825, 3.949, 17.85], [0.256, 3.28, 16.794], [0.499, 10.112, 22.561], [7.383, 5.395, 17.163], [2.414, 9.214, 16.233], [2.607, 5.886, 16.548], [2.246, 10.437, 20.741], [0.496, 1.053, 21.034], [2.247, 3.717, 22.137], [3.995, 2.461, 16.557], [5.75, 7.716, 20.545], [0.5, 7.214, 12.363], [0.352, 9.621, 15.277], [3.696, 3.364, 13.031], [4.538, 1.781, 13.543], [9.68, 8.57, 12.697], [4.652, 1.266, 15.257], [5.548, 6.364, 16.847], [4.036, 10.108, 15.506], [4.614, 8.55, 14.501], [5.662, 1.018, 12.167], [6.301, 1.3, 16.276], [4.698, 4.422, 19.261], [10.316, 5.006, 17.446], [6.922, 6.849, 12.709]]}, "structure_after_r2SCAN": {"cell_angstrom": [10.5, 10.5, 28.0], "elements": "O O O O O O Si O O O O Si O Si O O O O O O Si Si O O O Si O O Si Si O O Si O O O Si Si O O O Si O Si O Si O O O O O Si Si Si O O Si Si O Si O Si O Si O O O Si O O O Si O O O Hf O O O Hf Hf Hf O O O Hf Hf O O O O O O O O O O O Hf O O Hf O Hf O Hf O O Hf Hf O O Hf O O Hf Hf Hf O O O O O Hf Hf Hf O O O O O O Hf O O O Hf Hf O O Hf Hf O O Li O Ga O O Ga O O Li Li O Li Li Li", "tags": "10001101011011010100010001101011110100110100101110011000110110110010001012112222121121221212222111111221211221212112211222212111121221121112221211111111111111", "positions_angstrom": [[1.469, 0.627, 16.527], [0.661, 9.747, 8.409], [6.392, 0.08, 6.144], [7.056, 6.276, 8.034], [9.017, 0.48, 11.886], [6.704, 4.34, 9.953], [3.548, 4.322, 8.656], [0.339, 6.634, 14.084], [1.014, 5.761, 5.786], [9.205, 3.917, 14.371], [5.239, 7.823, 12.906], [2.032, 4.522, 6.085], [3.579, 7.877, 10.753], [6.924, 8.939, 10.064], [0.21, 8.219, 6.291], [8.644, 1.874, 9.608], [8.786, 9.761, 7.134], [3.439, 5.473, 9.779], [6.623, 9.384, 8.558], [3.448, 2.837, 9.303], [7.683, 5.137, 8.964], [5.049, 8.203, 11.403], [4.848, 4.446, 7.686], [6.923, 8.059, 6.208], [3.56, 4.6, 5.433], [0.027, 5.703, 9.636], [4.891, 3.725, 11.668], [0.083, 6.417, 8.197], [1.398, 0.045, 9.64], [8.781, 2.547, 8.158], [8.511, 9.064, 10.322], [2.672, 5.976, 12.348], [0.072, 0.55, 15.637], [1.014, 1.581, 10.01], [0.452, 0.403, 6.03], [2.091, 3.11, 11.932], [10.4, 6.648, 6.587], [6.131, 1.59, 6.711], [0.637, 4.215, 9.877], [8.104, 6.426, 13.911], [1.228, 3.154, 5.636], [0.062, 3.238, 14.986], [7.602, 1.926, 7.27], [0.953, 1.858, 6.597], [1.075, 6.667, 10.509], [5.069, 4.354, 6.08], [8.916, 5.738, 9.963], [6.306, 7.477, 10.525], [7.17, 2.289, 11.644], [2.431, 1.623, 7.206], [10.278, 2.245, 7.651], [0.889, 2.955, 10.923], [8.714, 1.908, 11.225], [3.51, 1.493, 8.398], [5.62, 2.829, 5.759], [5.017, 1.381, 7.865], [9.629, 9.553, 11.436], [6.44, 3.773, 11.463], [8.871, 6.285, 6.101], [2.719, 6.465, 10.838], [9.908, 2.895, 11.661], [7.275, 6.494, 6.442], [7.235, 4.667, 12.544], [7.912, 4.825, 14.033], [2.263, 4.556, 7.697], [8.531, 4.134, 8.026], [5.761, 9.72, 11.015], [10.399, 9.663, 6.963], [6.222, 5.468, 5.687], [3.064, 0.186, 9.208], [0.684, 9.701, 10.881], [7.186, 9.444, 7.023], [2.842, 3.882, 18.075], [3.791, 9.971, 22.38], [3.336, 8.28, 17.635], [9.335, 7.535, 18.197], [9.027, 2.324, 20.379], [7.287, 7.531, 22.335], [7.293, 9.973, 22.383], [5.538, 3.572, 21.963], [5.476, 1.839, 17.917], [7.29, 0.913, 20.858], [2.687, 7.812, 14.742], [8.866, 6.516, 16.505], [3.788, 2.278, 22.33], [2.15, 5.922, 14.298], [3.793, 6.158, 20.857], [9.04, 10.294, 20.569], [1.312, 4.069, 14.52], [3.787, 4.721, 22.388], [9.18, 0.9, 16.461], [2.033, 2.318, 20.378], [0.293, 4.718, 22.393], [9.035, 7.572, 20.377], [5.542, 10.295, 20.566], [8.469, 4.007, 17.904], [6.878, 4.484, 15.215], [3.848, 4.476, 14.422], [2.135, 2.072, 17.99], [7.243, 6.603, 18.648], [0.35, 1.415, 18.786], [5.542, 8.823, 21.955], [5.536, 2.321, 20.375], [4.029, 4.494, 16.422], [7.288, 4.722, 22.392], [9.144, 2.185, 18.125], [0.746, 8.077, 17.382], [0.283, 2.276, 22.333], [9.037, 3.572, 21.967], [5.266, 7.604, 18.181], [5.542, 5.042, 20.573], [3.762, 1.089, 18.706], [7.29, 6.161, 20.863], [3.911, 6.109, 18.846], [7.802, 9.065, 15.073], [2.044, 8.82, 21.956], [0.294, 6.155, 20.86], [7.451, 10.11, 16.635], [0.128, 1.677, 14.476], [2.049, 7.567, 20.371], [7.282, 2.279, 22.336], [3.797, 7.528, 22.328], [9.041, 5.046, 20.581], [2.062, 6.711, 18.157], [3.79, 0.909, 20.855], [9.335, 7.847, 14.59], [0.238, 6.008, 18.766], [5.922, 9.32, 17.608], [8.697, 9.28, 17.927], [0.298, 7.526, 22.327], [7.335, 1.242, 18.549], [2.041, 5.04, 20.57], [9.041, 8.824, 21.961], [5.655, 3.816, 17.708], [0.112, 3.134, 16.662], [0.291, 9.967, 22.386], [7.205, 5.255, 17.03], [2.245, 9.122, 16.108], [2.444, 5.779, 16.414], [2.038, 10.292, 20.567], [0.289, 0.908, 20.86], [2.039, 3.571, 21.963], [3.822, 2.352, 16.408], [5.542, 7.57, 20.371], [0.441, 7.198, 12.299], [0.196, 9.511, 15.131], [3.628, 3.31, 12.931], [4.409, 1.693, 13.404], [9.62, 8.499, 12.629], [4.494, 1.171, 15.112], [5.369, 6.23, 16.686], [3.846, 10.03, 15.371], [4.41, 8.473, 14.384], [5.552, 0.992, 12.036], [6.135, 1.184, 16.12], [4.498, 4.271, 19.108], [10.124, 4.868, 17.304], [6.775, 6.739, 12.628]]}, "run_times": ["melt and quench of 2 cells with the learned potential PET-MAD, 64 runs (158 atoms): 2,067 to 6,569 s each on 4 vCPUs (AMD EPYC, Intel Xeon).", "r²SCAN relaxation, 126 runs (158 atoms): 96 to 869 s each on 16 vCPUs (AMD EPYC, Intel Xeon).", "HSE06 single point, 4 runs (158 atoms): 362 to 880 s each on 16 vCPUs (AMD EPYC, Intel Xeon)."]}